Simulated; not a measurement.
{"title": "NH₃ replacing F on (*Ge)₂(*GeF)GeF, on Ge(100)-(2×1), with one F on each dimer atom", "sort": "exchange of an end group", "process": "chemical etching, by neutral molecules or atoms in a vacuum, with no ions, light or solvent", "equation": "(*Ge)₂(*GeF)GeF + NH₃(g) → (*Ge)₂(*GeF)Ge(NH₂) + HF(g)", "notation": "A star marks an atom that is bound to the rest of the solid, a dot a dangling bond, and (g) one molecule or atom in the gas.", "surface": "Ge(100)-(2×1), with one F on each dimer atom. It was made from the H-ended face, with F in place of each H.", "molecules": ["NH₃, ammonia"], "series": [{"series": "A molecule breaks one of a surface atom's bonds (the proton's relay: none; the surface: Ge(100)-(2×1), with one F on each dimer atom; the site: 1; the bond: to F; the atom's end groups: F; the atom's bonds to the solid: 3)", "what_changes": "the etchant", "here": "NH₃"}, {"series": "A molecule breaks one of a surface atom's bonds (the etchant: NH₃; the proton's relay: none; the atom's end groups: F; the atom's bonds to the solid: 3; the kind of bond: an end group's)", "what_changes": "the surface and its site", "here": "Ge(100)-(2×1), with one F on each dimer atom; site 1; (*Ge)₂(*GeF)GeF; bond to F"}, {"series": "A molecule breaks one of a surface atom's bonds (the etchant: NH₃; the proton's relay: none; the surface: Ge(100)-(2×1), with one X on each dimer atom; the site: 1; the bond: to X; the atom's end groups: X; the atom's bonds to the solid: 3)", "what_changes": "the halogen X", "here": "F"}], "method": {"slab": "The slab was cut from the bulk crystal, with 7 atomic layers and an H-capped back. The lowest 2 layers and their H are held. For this record DFT relaxed all but the 32 held atoms of the slab's 80 (Ge₅₆H₁₆F₈), in a periodic cell of 11.31 by 11.31 Å at 90° (1.28 nm²) that is 27.5 Å high. The cell's sides and the held atoms' places were set beforehand, with our DFT code, another plane-wave PAW code.", "dft": "Plane-wave PAW DFT in VASP 6.6.1, with a cutoff of 500 eV, a 2×2 mesh of k-points shifted from Γ by 0.5 and 0.5 of a step, Gaussian smearing of 0.01 eV and a dipole correction. Each gas is one molecule in a box, at the same cutoff. The PAW datasets are VASP's F_GW_new, Ge_GW, Ge_d, H_GW and N_GW_new, whose projectors are applied in real space on slabs. Of an element's two, the one with the d shell as valence is for its atoms in the bonds that the search named, those that leave, those bound to N, O or F before the step, and a gas's. Structures were converged on r²SCAN+rVV10's own forces, to 0.045 eV/Å unless a doubt says otherwise, by our optimiser, in which a learned potential only chooses the next point. Each energy is then a single point from a fresh start, with its total moment held at a whole number. Where a closed shell on a slab had orbitals that polarise easily, or a narrow gap, a start with opposed moments was tried too, and a triplet if that won, if the gap was narrow or, in r²SCAN+rVV10, if one atom had filled and empty levels close together. A molecule with a small gap was tried at other total moments. Other methods began from r²SCAN+rVV10's moments, and on a slab kept an open shell's total. The lowest state is given, and that search can miss a lower one. The values in HSE06-D3(BJ), rev-vdW-DF2 and RPBE are such single points on r²SCAN+rVV10's structures, and not those methods' own minima or saddles. RPBE has no dispersion term, so can put a state that dispersion binds, as it does a large adsorbed molecule, far too high. Short launches in RPBE start each run, seed its spins, and print the charges of r²SCAN+rVV10's orbitals, which they then hold still. Their energies and forces, of which VASP can warn, aren't used. HSE06's exact exchange is on VASP's coarser grid (PRECFOCK = Fast), which by an estimate puts about 1% of such cases off by 0.02 to 0.05 eV, or over 10% of a small value.", "search": "Paths were searched with the potential PET-MAD (PET-MAD-S 1.6, learned from r²SCAN without spin), with D3(BJ) added. From 1 choice of reacting atoms it relaxed 112 poses with the bonds half made, tried to climb from 16 of them to saddles, and drove the bonds from 10 other starts, and found 9 paths, repeats included. 5 of the lowest paths were then tried in DFT. The record gives one that runs downhill from the gas if there is one, and otherwise the lowest, preferring those without side reactions. Each saddle has a negative curvature in DFT, and was followed down on both sides. A lower path, or another reaction altogether, may exist. Any barrier between the gas and the path's start wasn't searched for in DFT. Beside those counts, a second search from 40 new starts, with another learned potential, offered DFT two further paths. The lowest product was also sought by a second search, from new starts.", "clusters": "A value “on a cluster” is the slab's in HSE06-D3(BJ), plus the named method's less HSE06-D3(BJ)'s on H17F2Ge9N, which is cut from each structure around the reacting atoms, with H on its 14 cut bonds. A gas is its own cluster. Those runs are PySCF's, all-electron and scalar-relativistic (X2C), with density fitting and no counterpoise correction. The functionals are in x2c-TZVPPall with added diffuse functions, and the VV10 and rVV10 terms are evaluated on densities that were converged without them. Whatever the cluster leaves out, such as most of a molecule's binding by dispersion, stays the hybrid's. As a test of the cut, the change from r²SCAN+rVV10 to HSE06-D3(BJ) in the barrier differs by 0.06 eV between cluster and slab, or 14% of that value. In six steps of deposition, ωB97M-V's values on a cluster lay a mean 0.07 eV (6%) from its values on the whole slab in our DFT code, mostly binding more, and 0.19 eV (25%) for one adsorption.", "zero_point_terms": "They are harmonic, from the vibrations of 9 atoms at and around the reacting bonds, with all the others held. DFT's are from central differences of 0.03 Å, which soften the turning of an X–H, so that a free H₂'s or HF's reads up to about 200i cm⁻¹. "}, "known_errors": ["Where 17 saddles from the same search were set against experiments, mostly for small molecules on silicon and metals, r²SCAN+rVV10's energy from the gas was off by 0.38 eV on average (70% of their mean size), and too low in 16. Against seven measured activation energies of eliminations from silanes, halodisilanes and germanes in the gas, r²SCAN+rVV10 with zero-point terms was off by 0.18 eV on average (8%), and missed our mark on the changes between like reactions (0.28 eV off, or about 100% of their mean size). On those molecules ωB97M-V (7%) and CCSD(T) (5%) met our marks. The highest step of one atom's removal didn't predict the measured activation energies of eight whole etches of Si and SiO₂, and missed our mark. Three of those, all by halogens or their atoms, had a stage for which no path to a stable product was found, and the other five were off by 0.8 eV on average (about 80%). These checks, and any counts of repeated searches, are from calculations in our DFT code, another code. The quickest 26 of 28 steps that were searched afresh in both codes had the same sort of outcome, though in one a search found only a part of the path. Their r²SCAN+rVV10 barriers and other energies differed by a mean 0.018 eV (under 2%), and by at most 0.05 eV but for two reaction energies (0.13 and 0.28 eV), whose searches probably found different products. The other 2 weren't compared.", "In a random 44 steps with a whole barrier, a harder search from another seed moved that by a mean 0.04 eV (3%), and lowered no highest saddle by over 0.05 eV, but in two it found only a barrier 0.3 or 0.5 eV (5 or 48%) higher. Of eight with a partial or stray path, it lowered one by 1.05 eV (75% of those barriers' mean). Of 11 with no barrier, it gave a saddle in one. ", "Energies are electronic ones, extrapolated to no smearing, with no zero-point, thermal or entropy terms and no spin–orbit coupling. They hold for this slab and coverage, and the slab's size wasn't varied for this case."], "doubts": ["Some of these results are doubtful; see the notes after them."], "reacting_bonds": {"mechanism_searched": "The reacting Ge atom gains NH₂, and the F atom from which it parts gains H.", "site_and_mechanism": "directly", "bonds_to_form": ["Ge49–N81", "F73–H82"], "bonds_to_break": ["N81–H82", "Ge49–F73"]}, "outcome": "Two saddles were found on the path. The step's largest rise is from the adsorbed complex to the products apart.", "values": [{"quantity": "barrier", "definition": "The energy of saddle 2 less that of the adsorbed complex. It's the path's largest rise from a minimum to a later saddle. The path itself starts 0.17 eV above the latter, and no barrier between those two was calculated.", "eV": {"r²SCAN+rVV10": 0.45, "HSE06-D3(BJ)": 0.41, "rev-vdW-DF2": 0.49, "RPBE": 0.44, "ωB97M-V on a cluster": 0.38}}, {"quantity": "saddle's energy from the gas", "definition": "The energy of saddle 2 less that of the reactants apart. It's negative where the saddle lies below the gas's level.", "eV": {"r²SCAN+rVV10": -0.49, "HSE06-D3(BJ)": -0.39, "rev-vdW-DF2": -0.45, "RPBE": 0.12, "ωB97M-V on a cluster": -0.36}}, {"quantity": "reverse barrier", "definition": "The energy of saddle 1 less that of intermediate 1. It's the largest such rise on the way back from the path's end.", "eV": {"r²SCAN+rVV10": 0.2, "HSE06-D3(BJ)": 0.21, "rev-vdW-DF2": 0.17, "RPBE": 0.18, "ωB97M-V on a cluster": 0.15}}, {"quantity": "largest rise", "definition": "Each method's own largest rise from one state to a later one, between the reactants and the products, among the states that it calculated. In r²SCAN+rVV10 it's from the adsorbed complex to the products apart.", "eV": {"r²SCAN+rVV10": 1.18, "HSE06-D3(BJ)": 0.95, "rev-vdW-DF2": 1.14, "RPBE": 0.64, "ωB97M-V on a cluster": 0.96}}, {"quantity": "adsorption energy", "definition": "The energy of the adsorbed complex less that of the reactants apart. It's negative where the gas binds, before it reacts. Only places near the reacting sites were searched.", "eV": {"r²SCAN+rVV10": -0.94, "HSE06-D3(BJ)": -0.8, "rev-vdW-DF2": -0.94, "RPBE": -0.32, "ωB97M-V on a cluster": -0.75}}, {"quantity": "reaction energy", "definition": "The energy of the products apart less that of the reactants apart. It's negative where the step releases energy. The surface after was relaxed from this path's end, and may not be in its lowest form.", "eV": {"r²SCAN+rVV10": 0.24, "HSE06-D3(BJ)": 0.15, "rev-vdW-DF2": 0.2, "RPBE": 0.32, "ωB97M-V on a cluster": 0.21}}, {"quantity": "reaction energy to the lowest product found", "definition": "The same equation's energy, to the lowest product of a separate search over sites and conformers, which a learned potential proposed and DFT relaxed. No path to that product was calculated. This case's series take this value. Its route or site: directly. In it Ge49 is bonded to N81, Ge41, Ge42 and Ge52; N81 is bonded to H84, H83 and Ge49.", "eV": {"r²SCAN+rVV10": 0.18, "HSE06-D3(BJ)": 0.09, "rev-vdW-DF2": 0.13, "RPBE": 0.26}, "agreement": "The slab's 3 methods with dispersion agree on the sign, and span 0.09 eV, or 50% of r²SCAN+rVV10's value. RPBE, without dispersion, has the same sign as r²SCAN+rVV10."}, {"quantity": "reaction energy before anything leaves", "definition": "The energy of the path's end less that of the reactants apart.", "eV": {"r²SCAN+rVV10": -0.49, "HSE06-D3(BJ)": -0.42, "rev-vdW-DF2": -0.44, "RPBE": 0.1, "ωB97M-V on a cluster": -0.41}}, {"quantity": "desorption energy of what leaves", "definition": "The energy of the products apart less that of the path's end. It includes the surface's relaxation afterwards, and no barrier to it was searched for.", "eV": {"r²SCAN+rVV10": 0.74, "HSE06-D3(BJ)": 0.57, "rev-vdW-DF2": 0.64, "RPBE": 0.23, "ωB97M-V on a cluster": 0.62}}], "states": {"about": "All of these are r²SCAN+rVV10's, unless a key names another method. An atom's number is its place in the cell, and a bonded neighbour is any atom within about 1.3 times the sum of the covalent radii, which at a saddle can be a mere contact. Energies count from the surface before the step, with any arriving gas far away. An imaginary wavenumber is from DFT's curvature along a direction that the optimiser's model gave, so its size is roughly a lower limit. Stiff vibrations are the harmonic ones above 1300 cm⁻¹, of the atoms around the reacting bonds alone. A slab's gap and edges are those of the whole thin slab at its k-points, surface states and underside included, so they aren't the material's own. Those points omit Γ, so they can overstate even the slab's gap, and serve only to compare states. Where a molecule has no bound empty level, its LUMO is a state of its box. The dipole is the whole cell's, and is positive where its positive end is on top. Bader's charges are left out where their basins were doubtful, and on a slab with covalent bonds between like atoms, where their signs can mislead. Hirshfeld's are on another scale, and are usually several times smaller. ", "in_order": [{"state": "the surface before the step", "is": "a minimum", "lengths_Å": {"Ge49–F73": 1.74}, "bonded_neighbours_Å": {"Ge49": "F73 1.74, Ge42 2.44, Ge41 2.44, Ge52 2.52", "F73": "Ge49 1.74"}, "hirshfeld_charges_e": {"Ge49": 0.21, "F73": -0.22}, "gap_eV": {"r²SCAN+rVV10": 1.36, "HSE06-D3(BJ)": 1.75}, "band_edges_from_the_vacuum_eV": {"r²SCAN+rVV10": {"highest_filled": -7.3, "lowest_empty": -5.94}, "HSE06-D3(BJ)": {"highest_filled": -7.59, "lowest_empty": -5.84}}, "dipole_e_Å": -1.77}, {"state": "the arriving gas", "is": "a molecule of NH₃", "lengths_Å": {"N81–H82": 1.01}, "stiff_vibrations_per_cm": [1663, 1665, 3449, 3570, 3574], "bonded_neighbours_Å": {"N81": "H83 1.01, H82 1.01, H84 1.01", "H82": "N81 1.01"}, "hirshfeld_charges_e": {"N81": -0.3, "H82": 0.1}, "homo_lumo_gap_eV": {"r²SCAN+rVV10": 6.21, "HSE06-D3(BJ)": 6.75}}, {"state": "the adsorbed complex", "is": "a minimum off the path, the lowest that was found with the gas whole, which may lie at another site", "energy_eV": -0.94, "lengths_Å": {"N81–H82": 1.02, "N81–Ge49": 2.06, "H83–Ge49": 2.56}, "stiff_vibrations_per_cm": [1618, 1646, 3320, 3416, 3506], "bonded_neighbours_Å": {"Ge49": "F73 1.86, N81 2.06, Ge41 2.41, Ge42 2.45, Ge52 2.69", "N81": "H82 1.02, H84 1.02, H83 1.03, Ge49 2.06", "H82": "N81 1.02", "H83": "N81 1.03"}, "hirshfeld_charges_e": {"Ge49": 0.23, "N81": -0.13, "H82": 0.17, "H83": 0.14}, "gap_eV": {"r²SCAN+rVV10": 1.33, "HSE06-D3(BJ)": 1.71}, "dipole_e_Å": -0.96}, {"state": "the path's start", "is": "a minimum", "energy_eV": -0.77, "lengths_Å": {"Ge49–N81": 2.08, "F73–H82": 2.28, "N81–H82": 1.02, "Ge49–F73": 1.85}}, {"state": "saddle 1", "is": "a saddle", "energy_eV": -0.61, "lengths_Å": {"Ge49–N81": 2.03, "F73–H82": 2.14, "N81–H82": 1.02, "Ge49–F73": 2.2}, "angles_deg": {"H82–N81–Ge49": 105, "F73–Ge49–N81": 77, "N81–H82–F73": 106, "Ge49–F73–H82": 70}, "stiff_vibrations_per_cm": [1617, 1637, 3352, 3464, 3471], "bonded_neighbours_Å": {"Ge49": "N81 2.03, F73 2.20, Ge42 2.43, Ge52 2.49, Ge41 2.50", "F73": "Ge49 2.20, Ge50 2.29", "N81": "H83 1.02, H84 1.02, H82 1.02, Ge49 2.03", "H82": "N81 1.02"}, "hirshfeld_charges_e": {"Ge49": 0.19, "F73": -0.28, "N81": -0.11, "H82": 0.16}, "gap_eV": {"r²SCAN+rVV10": 1.24, "HSE06-D3(BJ)": 1.62}, "dipole_e_Å": -1.0, "other_bonds_since_the_reactants": "Ge50–F73 formed"}, {"state": "intermediate 1", "is": "a minimum", "energy_eV": -0.8, "lengths_Å": {"Ge49–N81": 2.02, "F73–H82": 1.83, "N81–H82": 1.03, "Ge49–F73": 2.96}, "stiff_vibrations_per_cm": [1607, 1639, 3241, 3439, 3499], "bonded_neighbours_Å": {"Ge49": "N81 2.02, Ge41 2.42, Ge42 2.43, Ge52 2.50", "F73": "Ge50 1.89", "N81": "H84 1.02, H83 1.02, H82 1.03, Ge49 2.02", "H82": "N81 1.03"}, "hirshfeld_charges_e": {"Ge49": 0.14, "F73": -0.24, "N81": -0.12, "H82": 0.14}, "gap_eV": {"r²SCAN+rVV10": 1.21, "HSE06-D3(BJ)": 1.58}, "dipole_e_Å": -1.05, "other_bonds_since_the_reactants": "Ge50–F73 formed"}, {"state": "saddle 2", "is": "a saddle", "energy_eV": -0.49, "lengths_Å": {"Ge49–N81": 1.91, "F73–H82": 1.1, "N81–H82": 1.35, "Ge49–F73": 2.96}, "angles_deg": {"H82–N81–Ge49": 94, "F73–Ge49–N81": 54, "N81–H82–F73": 162, "Ge49–F73–H82": 50}, "stiff_vibrations_per_cm": [1394, 1434, 1572, 3444, 3530], "bonded_neighbours_Å": {"Ge49": "N81 1.91, Ge41 2.43, Ge42 2.44, Ge52 2.50", "F73": "H82 1.10", "N81": "H83 1.02, H84 1.02, H82 1.35, Ge49 1.91", "H82": "F73 1.10, N81 1.35"}, "hirshfeld_charges_e": {"Ge49": 0.16, "F73": -0.22, "N81": -0.19, "H82": 0.1}, "gap_eV": {"r²SCAN+rVV10": 1.34, "HSE06-D3(BJ)": 1.73}, "dipole_e_Å": -1.29}, {"state": "the path's end", "is": "a minimum", "energy_eV": -0.49, "lengths_Å": {"Ge49–N81": 1.89, "F73–H82": 1.02, "N81–H82": 1.51, "Ge49–F73": 3.0}, "stiff_vibrations_per_cm": [1562, 2280, 3446, 3532], "bonded_neighbours_Å": {"Ge49": "N81 1.89, Ge41 2.44, Ge42 2.44, Ge52 2.51", "F73": "H82 1.02", "N81": "H83 1.02, H84 1.02, Ge49 1.89", "H82": "F73 1.02"}, "hirshfeld_charges_e": {"Ge49": 0.17, "F73": -0.2, "N81": -0.21, "H82": 0.1}, "gap_eV": {"r²SCAN+rVV10": 1.35, "HSE06-D3(BJ)": 1.74}, "dipole_e_Å": -1.33}, {"state": "the surface after the step", "is": "a minimum", "lengths_Å": {"Ge49–N81": 1.82}, "stiff_vibrations_per_cm": [1553, 3476, 3572], "bonded_neighbours_Å": {"Ge49": "N81 1.82, Ge42 2.44, Ge41 2.47, Ge52 2.51", "N81": "H83 1.01, H84 1.01, Ge49 1.82"}, "hirshfeld_charges_e": {"Ge49": 0.17, "N81": -0.27}, "gap_eV": {"r²SCAN+rVV10": 1.34, "HSE06-D3(BJ)": 1.73}, "band_edges_from_the_vacuum_eV": {"r²SCAN+rVV10": {"highest_filled": -6.74, "lowest_empty": -5.39}, "HSE06-D3(BJ)": {"highest_filled": -7.03, "lowest_empty": -5.3}}, "dipole_e_Å": -1.38}, {"state": "the leaving gas", "is": "a molecule of HF", "lengths_Å": {"F73–H82": 0.92}, "stiff_vibrations_per_cm": [4061], "bonded_neighbours_Å": {"F73": "H82 0.92", "H82": "F73 0.92"}, "hirshfeld_charges_e": {"F73": -0.22, "H82": 0.22}, "homo_lumo_gap_eV": {"r²SCAN+rVV10": 9.71, "HSE06-D3(BJ)": 10.73}}]}, "structures": {"about": "Positions in Å of the reacting groups and the atoms that hold them, with the vacuum along +z. The minima and saddles are r²SCAN+rVV10's. The slab is periodic in its plane, so two bonded atoms may be printed a cell apart.", "the path's start": "Ge41 4.41 4.27 14.02; Ge42 7.09 7.03 14.06; Ge49 6.29 5.22 15.52; Ge50 8.98 7.97 15.29; Ge52 7.93 3.30 15.30; F73 7.45 5.81 16.83; N81 4.91 5.49 17.06; H82 5.45 5.59 17.91; H83 4.36 6.34 16.93; H84 4.26 4.70 17.15", "saddle 1": "Ge41 4.34 4.23 14.03; Ge42 7.09 7.07 13.96; Ge49 6.31 5.17 15.26; Ge50 8.90 7.80 15.41; Ge52 7.96 3.31 15.25; F73 8.00 5.95 16.42; N81 5.51 5.49 17.09; H82 6.32 5.62 17.71; H83 4.93 6.33 17.12; H84 4.93 4.70 17.41", "saddle 2": "Ge41 4.25 4.17 14.01; Ge42 7.12 7.00 14.03; Ge49 6.13 5.12 15.23; Ge50 8.97 7.93 15.36; Ge52 7.91 3.37 15.24; F73 8.44 5.97 16.88; N81 6.06 5.60 17.08; H82 7.38 5.86 17.15; H83 5.45 6.39 17.28; H84 5.78 4.83 17.68", "the path's end": "Ge41 4.28 4.19 14.02; Ge42 7.12 7.00 14.05; Ge49 6.15 5.12 15.27; Ge50 8.99 7.96 15.32; Ge52 7.93 3.36 15.25; F73 8.51 5.81 17.01; N81 6.03 5.57 17.11; H82 7.52 5.77 17.24; H83 5.45 6.38 17.29; H84 5.68 4.80 17.67"}, "notes_on_the_results": {"doubts": ["Another proposed path, which might be lower, came to nothing in DFT. The path has a hump, at which no saddle was found."]}, "run_times": ["search for the step's paths with the learned potential PET-MAD and D3(BJ) (84 atoms): 1,298 s on 16 vCPUs (Intel Xeon).", "starts for a second search with the learned potential PET-MAD and D3(BJ) (84 atoms): 243 s on 8 vCPUs (AMD EPYC).", "searches for saddles and their ends with a learned potential, and not DFT (84 atoms): 40 s on one shared H100.", "single points on a second search's paths with the learned potential PET-MAD and D3(BJ) (84 atoms): 69 s on 4 vCPUs (Intel Xeon).", "search for the lowest product with the learned potential PET-MAD and D3(BJ) (84 atoms): 139 s on 16 vCPUs (Intel Xeon).", "first guesses at the step's saddles with the learned potential PET-MAD and D3(BJ) (84 atoms): 237 s on 16 vCPUs (AMD EPYC).", "relaxations with a learned potential, and not DFT (82 atoms): 14 s on one shared H100.", "checks of the proposed structures with the learned potential PET-MAD and D3(BJ) (84 atoms): 20 s on 8 vCPUs (Intel Xeon).", "single points of a molecule or a capped cluster in HSE06-D3(BJ), ωB97M-V, r²SCAN+rVV10, in a triple-zeta basis, in PySCF, 7 runs (25 to 29 atoms): 263 to 339 s each on 32 vCPUs (AMD EPYC, Intel Xeon).", "single points of a molecule or a capped cluster in HSE06-D3(BJ), ωB97M-V, r²SCAN+rVV10, in a triple-zeta basis, in PySCF, 2 runs (2 to 4 atoms): 6 to 16 s each on 8 vCPUs (AMD EPYC, Intel Xeon)."]}